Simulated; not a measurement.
{"formula": "C14H18I2N2P2", "space_group": "P2_1", "property": "Bader charges", "method": {"name": "r²SCAN+rVV10, with Bader's analysis of the density", "program": "our DFT code", "known_error": "In our tests on over 100 crystals, our DFT code's and VASP's mean charges of an element differed by 0.01 e in the median, and by about 0.3 e at most, in perchlorates, where our DFT code's match a calculation with all the electrons."}, "notes": ["Sites are numbered by element in the order of the structure's list, and are given only where an element's atoms differ by 0.05 e or more.", "A Bader charge is not an oxidation state: in a salt it's usually smaller, and in an alloy it also counts how the atoms share the space.", "Our own script averages the atoms' charges, and gives any maximum of the density on a bond between two like atoms of a non-metal or metalloid to those atoms.", "The values leave out spin–orbit coupling.", "The remaining notes are on the crystal's structure and ground state.", "In a crystal of molecules, the gap in r²SCAN+rVV10 was typically 35 to 45% narrower than by G₀W₀ in our tests.", "With spin–orbit coupling a gap in r²SCAN+rVV10 is usually too narrow, so it needn't be nearer the real one than the gap without."], "values": {"mean_charges_e": {"C": -0.02, "H": 0.06, "P": 1.58, "N": -1.6, "I": -0.34}, "charges_of_unlike_sites_e": {"C1": -0.72, "C2": -0.01, "C3": 0.31, "C4": -0.01, "C5": -0.02, "C6": -0.63, "C7": 0.3, "C8": -0.04, "C9": -0.01, "C10": -0.03, "C11": -0.05, "C12": -0.03, "C13": 0.32, "C14": 0.3, "H1": 0.06, "H2": 0.06, "H3": 0.04, "H4": 0.09, "H5": 0.04, "H6": 0.04, "H7": 0.09, "H8": 0.04, "H9": 0.07, "H10": 0.07, "H11": 0.04, "H12": 0.09, "H13": 0.06, "H14": 0.07, "H15": 0.05, "H16": 0.03, "H17": 0.04, "H18": 0.06, "P1": 0.63, "P2": 2.53, "I1": -0.08, "I2": -0.6}, "mean_basin_volumes_Å3": {"C": 10.8, "H": 6.6, "P": 14.8, "N": 12.2, "I": 50.8}}, "structure": {"cell": {"a": 7.321, "b": 8.836, "c": 13.45, "beta": 100.32}, "sites": [["C", "2a", 0.0116, 0, 0.1881], ["C", "2a", 0.022, 0.1479, 0.157], ["C", "2a", 0.0243, 0.4837, 0.535], ["C", "2a", 0.089, 0.6949, 0.9341], ["C", "2a", 0.11, 0.395, 0.8692], ["C", "2a", 0.1247, 0.2445, 0.8332], ["C", "2a", 0.2292, 0.1461, 0.4372], ["C", "2a", 0.2035, 0.594, 0.9932], ["C", "2a", 0.2184, 0.4418, 0.9627], ["C", "2a", 0.2402, 0.1427, 0.8921], ["C", "2a", 0.3355, 0.3345, 0.0204], ["C", "2a", 0.3431, 0.1885, 0.9859], ["C", "2a", 0.4251, 0.9188, 0.1989], ["C", "2a", 0.5022, 0.8972, 0.3824], ["H", "2a", 0.0361, 0.9703, 0.5449], ["H", "2a", 0.0808, 0.8114, 0.9581], ["H", "2a", 0.1028, 0.3825, 0.5611], ["H", "2a", 0.1155, 0.2278, 0.2015], ["H", "2a", 0.1343, 0.2426, 0.4252], ["H", "2a", 0.1179, 0.5815, 0.5449], ["H", "2a", 0.2556, 0.0287, 0.8645], ["H", "2a", 0.2912, 0.1377, 0.5172], ["H", "2a", 0.2852, 0.6298, 0.0646], ["H", "2a", 0.3385, 0.1633, 0.3932], ["H", "2a", 0.3119, 0.9365, 0.1355], ["H", "2a", 0.4182, 0.3674, 0.0926], ["H", "2a", 0.4334, 0.1075, 0.0308], ["H", "2a", 0.4428, 0.8772, 0.45], ["H", "2a", 0.4062, 0.4957, 0.6054], ["H", "2a", 0.4182, 0.2976, 0.6324], ["H", "2a", 0.4887, 0.8084, 0.1908], ["H", "2a", 0.4713, 0.5079, 0.8016], ["P", "2a", 0.0179, 0.2044, 0.7028], ["P", "2a", 0.1375, 0.9214, 0.3023], ["N", "2a", 0.1259, 0.0064, 0.4086], ["N", "2a", 0.3577, 0.9262, 0.2944], ["I", "2a", 0.2641, 0.5364, 0.2948], ["I", "2a", 0.3535, 0.8275, 0.6937]], "relaxed_in": "r²SCAN+rVV10", "starting_structure": "a measured one from the Crystallography Open Database"}, "ground_state": {"method": "r²SCAN+rVV10", "program": "our DFT code", "energy_above_hull_meV_per_atom": 170, "magnetic_order": "none"}, "notes_on_the_results": {"notes": ["The remaining notes are on the crystal's structure and ground state.", "Its volume ends 7% smaller than in the measured structure from which it began. The calculation leaves out thermal and zero-point expansion."]}, "run_times": {"this_property": ["Our DFT code, r²SCAN+rVV10 single point with Bader charges (76 atoms, 48 k-points): 87 s on 16 vCPUs (Intel Xeon)."]}}